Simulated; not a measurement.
{"formula": "Sr2AgGe", "space_group": "Fm-3m", "property": "relaxed structure and formation energy", "method": {"name": "r²SCAN", "program": "dft", "known_error": "On alloys and other crystals with few anions or none in our tests, it missed measured formation enthalpies by 0.05 eV per atom and volumes by 1.5% on average. Its competing phases and elements may have used any of our builds. Put on one zero, their energies agreed within 0.13 meV per atom in nine of ten, but about one magnetic run in fifty ended in another state."}, "notes": ["A learned potential took the relaxation's first steps, and DFT finished it. No distortion of lower symmetry was looked for, except any that an order of spins or orbitals brings, so the crystal may be unstable against one.", "The hull is built from a list of measured and predicted phases of these elements, in the same method. Most of those were relaxed by a learned potential and then loosely by DFT, which in a few left the potential's cell as it was.", "In our tests the cohesive energies of 22 transition metals missed by 0.4 eV per atom on average, and a compound carries its elements' errors in proportion.", "The states at the Fermi level are averaged over about 0.1 eV.", "The formation energy is relative to fcc Sr (ferromagnetic in r²SCAN, unlike the real metal; the moments lower that metal by about 8 meV per Sr atom), fcc Ag and diamond Ge.", "Our list of phases has no other structure of this formula, so none was compared."], "values": {"formation_energy_eV_per_atom": -0.448, "energy_above_hull_meV_per_atom": 84, "cohesive_energy_eV_per_atom": 3.03, "band_gap_eV": 0.0, "states_at_fermi_level_per_eV_per_atom": 0.6, "unenhanced_sommerfeld_coefficient_mJ_per_K2_per_mol_of_atoms": 1.42, "density_g_per_cm3": 5.18, "volume_Å3_per_atom": 28.52, "magnetic_order": "none", "dimensions_of_bonding": 3, "is_polar": false, "nearest_neighbours_Å": {"Sr–Ag": 3.33, "Sr–Ge": 3.33}, "neighbours": {"Sr": "4 Ag at 3.33 Å, 4 Ge at 3.33 Å and 6 Sr at 3.85 Å", "Ag": "8 Sr at 3.33 Å [cube]", "Ge": "8 Sr at 3.33 Å [cube]"}, "shortest_distances_of_other_pairs_Å": {"Ag–Ge": 3.85}, "lowest_mixture_of_other_formulas": [{"formula": "SrAg2", "space_group": "Imma", "share_of_atoms": 0.375, "formation_energy_eV_per_atom": -0.287, "structure_is_from": "the Materials Project"}, {"formula": "Sr2Ge", "space_group": "Pnma", "share_of_atoms": 0.375, "formation_energy_eV_per_atom": -0.649, "structure_is_from": "the Materials Project"}, {"formula": "SrGe", "space_group": "Cmcm", "share_of_atoms": 0.25, "formation_energy_eV_per_atom": -0.721, "structure_is_from": "the Materials Project"}], "energy_above_that_mixture_meV_per_atom": 84}, "structure": {"cell": {"a": 7.699}, "sites": [["Sr", "8c", 0.25, 0.25, 0.25], ["Ag", "4a", 0, 0, 0], ["Ge", "4b", 0.5, 0.5, 0.5]], "relaxed_in": "r²SCAN", "before_relaxation": {"source": "a calculated one from the Alexandria database", "space_group": "Fm-3m", "cell": {"a": 7.748}, "sites": [["Sr", "8c", 0.25, 0.25, 0.25], ["Ag", "4a", 0, 0, 0], ["Ge", "4b", 0.5, 0.5, 0.5]]}}, "notes_on_the_results": {"notes": ["No lower state came from starting with parallel or opposed spins."]}, "run_times": {"relaxation_and_ground_state": ["The learned potential PET-MAD, first guess at the structure, which DFT may not use (4 atoms): 10 s on 4 vCPUs (AMD EPYC).", "r²SCAN single point, 8 runs: from 4 s (4 atoms, 432 k-points, light settings) to 22 s (8 atoms, 256 k-points, spin-polarised, light settings) on 4 vCPUs (Intel Xeon), summing to 83 s.", "r²SCAN relaxation, 2 runs (4 atoms, 4 steps): 8 s (7×7×7 k-mesh) and 21 s (12×12×12 k-mesh) on 4 vCPUs (Intel Xeon).", "r²SCAN single point with band energies (4 atoms, 7×7×7 k-mesh, bands at 72 k-points): 11 s on 4 vCPUs (Intel Xeon).", "Together these used 8.9 vCPU-minutes."]}}